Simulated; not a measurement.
{"series": "A free film of a compound in the phase antipolar orthorhombic (Pbca) with (010) faces, 6 layers of cations thick, at its crystal's own lattice, with 2 × (HF taken up) on each face of the cell", "what_changes": "the compound", "about": "These values are gathered from the members' own records, and the series may have further members that aren't given here. A pair of members is compared in the methods that have both. The methods disagree on it if two put it in opposite orders, each by more than any stated margin, and it's otherwise too close to tell if one is within that margin. Signs are counted likewise. A percentage is null where the mean size is within the margin. Agreement between methods doesn't show that they're right.", "quantities": [{"quantity": "the mean surface energy of its two faces, against free HF at 0 K, in J/m²", "methods_and_checks": ["Single points, in VASP unless another code is named, on r²SCAN+rVV10 structures that the learned potential PET-MAD searched, at 0 K with static nuclei. One-shot HSE06 is HSE06's energy and levels on r²SCAN+rVV10's orbitals, without self-consistency. It hasn't been checked against measurements. A search with twice the effort, from another seed, found a lower form, by over 0.02 J/m², in 3 of 34 films with an ending or moved ions that keep their phase. The largest gain was 0.09 J/m², or 8% of their mean surface energy. The records give the forms so found, but a film with no such start may have missed as much."], "members": [{"member": "HfO2", "note": "The bare film that its change counts from is only metastable, 0.07 J/m² over one that has left the phase, in r²SCAN+rVV10.", "r²SCAN+rVV10": 0.324, "r²SCAN": 0.14, "PBEsol": 0.161, "LDA": 0.154, "one-shot HSE06": 0.129}, {"member": "ZrO2", "note": "The bare film that its change counts from is only metastable, 0.05 J/m² over one that has left the phase, in r²SCAN+rVV10.", "r²SCAN+rVV10": 0.256, "r²SCAN": 0.088, "PBEsol": 0.11, "LDA": 0.105, "one-shot HSE06": 0.076}, {"member": "Hf0.5Zr0.5O2", "note": "The bare film that its change counts from is only metastable, 0.06 J/m² over one that has left the phase, in r²SCAN+rVV10.", "r²SCAN+rVV10": 0.288, "r²SCAN": 0.113, "PBEsol": 0.134, "LDA": 0.127, "one-shot HSE06": 0.101}], "agreement": {"margin": 0.02, "all methods": {"on_each_member's_sign": {"agree": 3, "disagree": 0}, "on_each_pair's_order": {"agree": 3, "disagree": 0}}, "r²SCAN against r²SCAN+rVV10": {"on_each_member's_sign": {"agree": 3, "disagree": 0}, "on_each_pair's_order": {"agree": 3, "disagree": 0}, "mean_difference": -0.176, "mean_absolute_difference_as_percent_of_the_mean_size": 60.7, "mean_absolute_difference_in_changes_between_members_as_percent_of_their_mean_size": 23.5}, "PBEsol against r²SCAN+rVV10": {"on_each_member's_sign": {"agree": 3, "disagree": 0}, "on_each_pair's_order": {"agree": 3, "disagree": 0}, "mean_difference": -0.154, "mean_absolute_difference_as_percent_of_the_mean_size": 53.3, "mean_absolute_difference_in_changes_between_members_as_percent_of_their_mean_size": 25.0}, "LDA against r²SCAN+rVV10": {"on_each_member's_sign": {"agree": 3, "disagree": 0}, "on_each_pair's_order": {"agree": 3, "disagree": 0}, "mean_difference": -0.161, "mean_absolute_difference_as_percent_of_the_mean_size": 55.5, "mean_absolute_difference_in_changes_between_members_as_percent_of_their_mean_size": 27.9}, "one-shot HSE06 against r²SCAN+rVV10": {"on_each_member's_sign": {"agree": 3, "disagree": 0}, "on_each_pair's_order": {"agree": 3, "disagree": 0}, "mean_difference": -0.187, "mean_absolute_difference_as_percent_of_the_mean_size": 64.7, "mean_absolute_difference_in_changes_between_members_as_percent_of_their_mean_size": 22.1}}}, {"quantity": "the film's energy over the compound's usual crystal, against free HF at 0 K, in meV per cation", "methods_and_checks": ["Single points, in VASP unless another code is named, on r²SCAN+rVV10 structures that the learned potential PET-MAD searched, at 0 K with static nuclei. One-shot HSE06 is HSE06's energy and levels on r²SCAN+rVV10's orbitals, without self-consistency. It hasn't been checked against measurements. A search with twice the effort, from another seed, found a lower form, by over 0.02 J/m², in 3 of 34 films with an ending or moved ions that keep their phase. The largest gain was 0.09 J/m², or 8% of their mean surface energy. The records give the forms so found, but a film with no such start may have missed as much."], "members": [{"member": "HfO2", "note": "The bare film that its change counts from is only metastable, 0.07 J/m² over one that has left the phase, in r²SCAN+rVV10.", "r²SCAN+rVV10": 108.7, "r²SCAN": 80.7, "PBEsol": 84.4, "LDA": 69.2, "one-shot HSE06": 90.7}, {"member": "ZrO2", "note": "The bare film that its change counts from is only metastable, 0.05 J/m² over one that has left the phase, in r²SCAN+rVV10.", "r²SCAN+rVV10": 89.3, "r²SCAN": 63.1, "PBEsol": 70.3, "LDA": 54.3, "one-shot HSE06": 74.7}, {"member": "Hf0.5Zr0.5O2", "note": "The bare film that its change counts from is only metastable, 0.06 J/m² over one that has left the phase, in r²SCAN+rVV10.", "r²SCAN+rVV10": 97.7, "r²SCAN": 70.6, "PBEsol": 76.3, "LDA": 60.4, "one-shot HSE06": 81.4}], "agreement": {"margin": 3.0, "all methods": {"on_each_member's_sign": {"agree": 3, "disagree": 0}, "on_each_pair's_order": {"agree": 3, "disagree": 0}}, "r²SCAN against r²SCAN+rVV10": {"on_each_member's_sign": {"agree": 3, "disagree": 0}, "on_each_pair's_order": {"agree": 3, "disagree": 0}, "mean_difference": -27.1, "mean_absolute_difference_as_percent_of_the_mean_size": 27.5, "mean_absolute_difference_in_changes_between_members_as_percent_of_their_mean_size": 9.3}, "PBEsol against r²SCAN+rVV10": {"on_each_member's_sign": {"agree": 3, "disagree": 0}, "on_each_pair's_order": {"agree": 3, "disagree": 0}, "mean_difference": -21.6, "mean_absolute_difference_as_percent_of_the_mean_size": 21.9, "mean_absolute_difference_in_changes_between_members_as_percent_of_their_mean_size": 27.3}, "LDA against r²SCAN+rVV10": {"on_each_member's_sign": {"agree": 3, "disagree": 0}, "on_each_pair's_order": {"agree": 3, "disagree": 0}, "mean_difference": -37.3, "mean_absolute_difference_as_percent_of_the_mean_size": 37.8, "mean_absolute_difference_in_changes_between_members_as_percent_of_their_mean_size": 23.2}, "one-shot HSE06 against r²SCAN+rVV10": {"on_each_member's_sign": {"agree": 3, "disagree": 0}, "on_each_pair's_order": {"agree": 3, "disagree": 0}, "mean_difference": -16.3, "mean_absolute_difference_as_percent_of_the_mean_size": 16.5, "mean_absolute_difference_in_changes_between_members_as_percent_of_their_mean_size": 17.5}}}, {"quantity": "the film's gap, in eV", "methods_and_checks": ["Single points, in VASP unless another code is named, on r²SCAN+rVV10 structures that the learned potential PET-MAD searched, at 0 K with static nuclei. One-shot HSE06 is HSE06's energy and levels on r²SCAN+rVV10's orbitals, without self-consistency. The crystals' ionisation energies in HSE06, one-shot or self-consistent, against 9 from photoemission on oxides and GaN: 7% off on average (our mark is 10%), and 3 are too large in size; the changes between them are 71% off (mark 50%), and 24 of 27 go the right way. This missed our marks. A search with twice the effort, from another seed, found a lower form, by over 0.02 J/m², in 3 of 34 films with an ending or moved ions that keep their phase. The largest gain was 0.09 J/m², or 8% of their mean surface energy. The records give the forms so found, but a film with no such start may have missed as much. With hydrogen on the faces, the levels depend on which of several nearly tied arrangements is lowest. In 33 of our first 94 watered films with several forms, those within 0.1 eV of each other differed by over 0.5 eV in the vacuum's step, and by up to 1.9 eV, or 30% of an ionisation energy. One-shot gaps are wider than self-consistent ones by 10% in TiO2, 32% in CeO2, and within 5% of them in our other compounds that had both."], "members": [{"member": "HfO2", "note": "The bare film that its change counts from is only metastable, 0.07 J/m² over one that has left the phase, in r²SCAN+rVV10.", "r²SCAN+rVV10": 4.79, "one-shot HSE06": 6.04}, {"member": "ZrO2", "note": "The bare film that its change counts from is only metastable, 0.05 J/m² over one that has left the phase, in r²SCAN+rVV10.", "r²SCAN+rVV10": 4.27, "one-shot HSE06": 5.49}, {"member": "Hf0.5Zr0.5O2", "note": "The bare film that its change counts from is only metastable, 0.06 J/m² over one that has left the phase, in r²SCAN+rVV10.", "r²SCAN+rVV10": 4.29, "one-shot HSE06": 5.52}], "agreement": {"margin": 0.05, "one-shot HSE06 against r²SCAN+rVV10": {"on_each_member's_sign": {"agree": 3, "disagree": 0}, "on_each_pair's_order": {"agree": 2, "disagree": 0, "too_close_to_tell": 1}, "mean_difference": 1.23, "mean_absolute_difference_as_percent_of_the_mean_size": 27.7, "mean_absolute_difference_in_changes_between_members_as_percent_of_their_mean_size": 5.8}}}, {"quantity": "the crystal's ionisation energy through the film's faces, as their mean, in eV", "methods_and_checks": ["Single points, in VASP unless another code is named, on r²SCAN+rVV10 structures that the learned potential PET-MAD searched, at 0 K with static nuclei. One-shot HSE06 is HSE06's energy and levels on r²SCAN+rVV10's orbitals, without self-consistency. The crystals' ionisation energies in HSE06, one-shot or self-consistent, against 9 from photoemission on oxides and GaN: 7% off on average (our mark is 10%), and 3 are too large in size; the changes between them are 71% off (mark 50%), and 24 of 27 go the right way. This missed our marks. A search with twice the effort, from another seed, found a lower form, by over 0.02 J/m², in 3 of 34 films with an ending or moved ions that keep their phase. The largest gain was 0.09 J/m², or 8% of their mean surface energy. The records give the forms so found, but a film with no such start may have missed as much. With hydrogen on the faces, the levels depend on which of several nearly tied arrangements is lowest. In 33 of our first 94 watered films with several forms, those within 0.1 eV of each other differed by over 0.5 eV in the vacuum's step, and by up to 1.9 eV, or 30% of an ionisation energy. One-shot gaps are wider than self-consistent ones by 10% in TiO2, 32% in CeO2, and within 5% of them in our other compounds that had both."], "members": [{"member": "HfO2", "note": "The bare film that its change counts from is only metastable, 0.07 J/m² over one that has left the phase, in r²SCAN+rVV10.", "r²SCAN+rVV10": 7.86, "one-shot HSE06": 8.61}, {"member": "ZrO2", "note": "The bare film that its change counts from is only metastable, 0.05 J/m² over one that has left the phase, in r²SCAN+rVV10.", "r²SCAN+rVV10": 7.81, "one-shot HSE06": 8.56}, {"member": "Hf0.5Zr0.5O2", "note": "The bare film that its change counts from is only metastable, 0.06 J/m² over one that has left the phase, in r²SCAN+rVV10.", "r²SCAN+rVV10": 7.79, "one-shot HSE06": 8.55}], "agreement": {"margin": 0.05, "one-shot HSE06 against r²SCAN+rVV10": {"on_each_member's_sign": {"agree": 3, "disagree": 0}, "on_each_pair's_order": {"agree": 1, "disagree": 0, "too_close_to_tell": 2}, "mean_difference": 0.753, "mean_absolute_difference_as_percent_of_the_mean_size": 9.6, "mean_absolute_difference_in_changes_between_members_as_percent_of_their_mean_size": null}}}, {"quantity": "the energy of the change from the bare film, against free HF at 0 K, in eV for each (HF taken up)", "methods_and_checks": ["Single points, in VASP unless another code is named, on r²SCAN+rVV10 structures that the learned potential PET-MAD searched, at 0 K with static nuclei. One-shot HSE06 is HSE06's energy and levels on r²SCAN+rVV10's orbitals, without self-consistency. It hasn't been checked against measurements. A search with twice the effort, from another seed, found a lower form, by over 0.02 J/m², in 3 of 34 films with an ending or moved ions that keep their phase. The largest gain was 0.09 J/m², or 8% of their mean surface energy. The records give the forms so found, but a film with no such start may have missed as much."], "members": [{"member": "HfO2", "note": "The bare film that its change counts from is only metastable, 0.07 J/m² over one that has left the phase, in r²SCAN+rVV10.", "r²SCAN+rVV10": -2.989, "r²SCAN": -2.844, "PBEsol": -2.592, "LDA": -2.951, "one-shot HSE06": -2.56}, {"member": "ZrO2", "note": "The bare film that its change counts from is only metastable, 0.05 J/m² over one that has left the phase, in r²SCAN+rVV10.", "r²SCAN+rVV10": -2.746, "r²SCAN": -2.608, "PBEsol": -2.341, "LDA": -2.706, "one-shot HSE06": -2.347}, {"member": "Hf0.5Zr0.5O2", "note": "The bare film that its change counts from is only metastable, 0.06 J/m² over one that has left the phase, in r²SCAN+rVV10.", "r²SCAN+rVV10": -2.854, "r²SCAN": -2.713, "PBEsol": -2.476, "LDA": -2.858, "one-shot HSE06": -2.468}], "agreement": {"margin": 0.03, "all methods": {"on_each_member's_sign": {"agree": 3, "disagree": 0}, "on_each_pair's_order": {"agree": 3, "disagree": 0}}, "r²SCAN against r²SCAN+rVV10": {"on_each_member's_sign": {"agree": 3, "disagree": 0}, "on_each_pair's_order": {"agree": 3, "disagree": 0}, "mean_difference": 0.141, "mean_absolute_difference_as_percent_of_the_mean_size": 4.9, "mean_absolute_difference_in_changes_between_members_as_percent_of_their_mean_size": 2.9}, "PBEsol against r²SCAN+rVV10": {"on_each_member's_sign": {"agree": 3, "disagree": 0}, "on_each_pair's_order": {"agree": 3, "disagree": 0}, "mean_difference": 0.393, "mean_absolute_difference_as_percent_of_the_mean_size": 13.7, "mean_absolute_difference_in_changes_between_members_as_percent_of_their_mean_size": 11.1}, "LDA against r²SCAN+rVV10": {"on_each_member's_sign": {"agree": 3, "disagree": 0}, "on_each_pair's_order": {"agree": 3, "disagree": 0}, "mean_difference": 0.0247, "mean_absolute_difference_as_percent_of_the_mean_size": 1.0, "mean_absolute_difference_in_changes_between_members_as_percent_of_their_mean_size": 18.1}, "one-shot HSE06 against r²SCAN+rVV10": {"on_each_member's_sign": {"agree": 3, "disagree": 0}, "on_each_pair's_order": {"agree": 3, "disagree": 0}, "mean_difference": 0.405, "mean_absolute_difference_as_percent_of_the_mean_size": 14.1, "mean_absolute_difference_in_changes_between_members_as_percent_of_their_mean_size": 17.7}}}, {"quantity": "the mean surface stress, in N/m", "methods_and_checks": ["Single points, in VASP unless another code is named, on r²SCAN+rVV10 structures that the learned potential PET-MAD searched, at 0 K with static nuclei. One-shot HSE06 is HSE06's energy and levels on r²SCAN+rVV10's orbitals, without self-consistency. It hasn't been checked against measurements. A search with twice the effort, from another seed, found a lower form, by over 0.02 J/m², in 3 of 34 films with an ending or moved ions that keep their phase. The largest gain was 0.09 J/m², or 8% of their mean surface energy. The records give the forms so found, but a film with no such start may have missed as much."], "members": [{"member": "HfO2", "note": "The bare film that its change counts from is only metastable, 0.07 J/m² over one that has left the phase, in r²SCAN+rVV10.", "r²SCAN+rVV10": -0.05}, {"member": "ZrO2", "note": "The bare film that its change counts from is only metastable, 0.05 J/m² over one that has left the phase, in r²SCAN+rVV10.", "r²SCAN+rVV10": -0.32}, {"member": "Hf0.5Zr0.5O2", "note": "The bare film that its change counts from is only metastable, 0.06 J/m² over one that has left the phase, in r²SCAN+rVV10.", "r²SCAN+rVV10": -0.25}]}]}